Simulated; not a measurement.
{"subject": "Diffusion of one Sn adatom at a B step (with a triangular microfacet) of Zr(0001)", "series": ["Adatoms at a B step (with a triangular microfacet) of Zr(0001), in which the adatom changes", "Sn adatoms at a B step (with a triangular microfacet) of metals' close-packed faces, in which the substrate's metal changes"], "substrate": "The cell has Zr₁₀₈ and one adatom, in 9.55 × 22.64 Å at 90°, and is 26.2 Å high. It was cut from the hcp crystal (a = 3.185 Å in PBEsol, and r²SCAN+rVV10's c/a of 1.589), with close-packed rows along x, and its lowest 54 atoms are held. The slab is the vicinal (1 0 -1 8) face, whose straight steps have no kinks and lie only four or five rows apart. The clean slab was relaxed in each semilocal method, also from one random shake, which found nothing lower by over 0.02 eV. No other reconstruction was tried, whatever the real face does.", "method": {"PBEsol": "Plane-wave PAW in the DFT code, with a cutoff of 420 eV (the middle of a smooth one), 3 × 2 k-points shifted off Γ, Gaussian smearing of 0.15 eV extrapolated to zero, and a dipole correction. Sites and saddles were run without spin, unless a test of each found a lower magnetic state. Each site and saddle is converged to 0.03 eV/Å on DFT's own forces, and each saddle's DFT curvature along its path is negative or nearly zero, unless a doubt says otherwise. Forces had an SCF tolerance of 1e-6 eV an atom, which is looser than the default. Each energy had the default, and the program's search for lower electronic states. In a magnetic slab that search keeps the order of the slab's moments.", "r²SCAN+rVV10": "Converged in the same way at its own lattice constant (+1.5%), with a cutoff of 450 eV. Its points began at PBEsol's, and it had no search of its own for other sites or paths.", "RPBE": "Converged in the same way at its own lattice constant (+2.4%), with a cutoff of 420 eV. Its points began at PBEsol's, and it had no search of its own for other sites or paths.", "search": "The learned potential PET-MAD-S v1.6.0 and then PET-OMAD-S v1.0.0, corrected to this case's 54 PBEsol points, proposed the structures. From 22 unlike places it found 5 sites and traced 4 paths between sites, and 2 exchanges with one surface atom, of which DFT followed the lowest if it came within about 0.6 eV of the hops. Every energy here is DFT's, but which sites a saddle joins, and the stability of each point in other directions, rest on that corrected potential.", "left_out": "The energies have no zero-point or thermal part, and no spin–orbit coupling. The cell is neutral, and the surface has no defects but those named."}, "known_errors": ["Against 5 measured barriers along steps, r²SCAN+rVV10's median error is 35% (0.27 eV), and against 10 measured Ehrlich–Schwoebel barriers it is 0.15 eV (120% of their mean size), with 0.68 eV the worst. PBEsol's are 39% and 136%, and RPBE's 30% and 98%. Always guessing the median measured value would err by 18% and 0.05 eV (44%), so both miss our marks. It was noticed afterwards that one measured descent probably counts from a trap at the step's brink. Counted so, r²SCAN+rVV10's median error falls to 0.10 eV (85%), which still misses. Real steps have kinks, at which descent can be easier. On flat faces, mostly of metals, r²SCAN+rVV10's barriers have a median error of 26% against 87 measurements, which misses our mark of 20%.", "Against 26 measured adsorption energies of metal atoms, nearly all on metals, r²SCAN+rVV10's median error is 26% (0.53 eV; always guessing the measured median gives 15%), and it binds too strongly in 21. That misses our mark of 10%.", "A harder search from other starts, begun on another potential, was made for 7 random cases of this sort (1 slower one had not ended, and may do worse). It changed none of 27 barriers by over 0.03 eV, and 1 more had a value in only one of the searches. Rearranged structures are only met by chance, and it met one over 0.1 eV below the usual search's lowest in none of those cases.", "In 4 random cases at steps, one more layer with a finer k-mesh and more vacuum changed barriers by a mean of 0.02 eV (4% of their mean size) and at most 0.05 eV, and adsorption energies by a mean of 0.01 eV (1% or less of their mean size) and at most 0.01 eV. It changed one case's Ehrlich–Schwoebel barriers by more, from +0.09 to -0.06 eV by a hop, and from -0.07 to -0.16 by exchange. Wider terraces weren't tried. "], "meanings": "An adsorption energy is from the clean slab and the free atom, and is negative where the atom binds. The terrace's hop runs along the step, between the first and second rows behind the edge's own. A barrier for descending counts from the lowest site at the brink, or from the terrace's if the brink has none. An Ehrlich–Schwoebel barrier is the descent's saddle less that of the terrace's hop. In an exchange the adatom takes the place of an atom of the edge, and pushes it out to the step's foot. Exchange on the terrace and along the foot isn't covered, though on some (100) faces it is the terrace's easier move.", "doubts": ["Some of these results are doubtful; see the notes after them."], "energies_eV": {"barrier for hopping on the terrace": {"r²SCAN+rVV10": 0.142}, "barrier for hopping along the step's foot": {"PBEsol": 0.208, "r²SCAN+rVV10": 0.299, "RPBE": 0.212}, "barrier for descending by a hop": {"PBEsol": 1.062, "r²SCAN+rVV10": 1.067, "RPBE": 0.968}, "Ehrlich–Schwoebel barrier, by a hop": {"PBEsol": 0.952, "r²SCAN+rVV10": 0.92, "RPBE": 0.822}, "barrier for descending by exchange": {"PBEsol": 0.072, "r²SCAN+rVV10": 0.086, "RPBE": 0.113}, "Ehrlich–Schwoebel barrier, by exchange": {"PBEsol": -0.037, "r²SCAN+rVV10": -0.06, "RPBE": -0.033}, "energy at the step's foot, from the terrace": {"PBEsol": -0.721, "r²SCAN+rVV10": -0.85, "RPBE": -0.605}, "adsorption energy at the step's foot": {"PBEsol": -5.152, "r²SCAN+rVV10": -5.178, "RPBE": -4.302}, "adsorption energy in the rearranged structure": {"PBEsol": -5.468}}, "agreement_between_methods": ["The barrier for hopping along the step's foot spans 0.091 eV among these 3 methods, or 38% of their mean size.", "The adsorption energy at the step's foot spans 0.876 eV among these 3 methods, or 18% of their mean size.", "Of descent by a hop and descent by exchange, descent by exchange is lower in PBEsol, r²SCAN+rVV10 and RPBE.", "They agree on the sign of each energy that more than one of them gives."], "rates_per_second": {"about": "At 25, 100, 250 and 400 °C, for crossing one copy of that saddle from the site that its barrier counts from, by transition-state theory with no tunnelling or recrossing. Every method takes PBEsol's prefactors, which treat the adatom alone, on a held slab, as a quantum harmonic oscillator. The prefactors haven't been checked against measurements, and an error of 0.1 eV in a barrier changes a rate 49-fold at 25 °C and 5.6-fold at 400 °C.", "hopping on the terrace": {"prefactor": "1.9e12, 1.9e12, 1.9e12, 1.9e12 (from vibrations of 1.8, 1.8 and 3.6 THz at the site, and 1.9 and 3.5 THz across the saddle)", "note": "The barrier is under 3 kT from 400 °C in r²SCAN+rVV10. The motion is then no longer by separate hops, and the rate is only a scale.", "PBEsol": "1.2e9, 5.2e9, 2.8e10, 7.1e10", "r²SCAN+rVV10": "7.4e9, 2.2e10, 7.9e10, 1.6e11", "RPBE": "1.2e9, 5.2e9, 2.8e10, 7.1e10", "fastest_over_slowest": "6.2, 4.3, 2.8, 2.2"}, "hopping along the step's foot": {"prefactor": "2.0e12, 2.0e12, 2.0e12, 2.0e12 (from vibrations of 2.0, 3.3 and 3.7 THz at the site, and 3.1 and 3.9 THz across the saddle)", "PBEsol": "6.2e8, 3.2e9, 2.0e10, 5.7e10", "r²SCAN+rVV10": "1.8e7, 1.9e8, 2.7e9, 1.2e10", "RPBE": "5.3e8, 2.8e9, 1.9e10, 5.3e10", "fastest_over_slowest": "35, 17, 7.5, 4.8"}, "descending by a hop": {"prefactor": "1.4e12, 1.4e12, 1.4e12, 1.4e12 (from vibrations of 1.7, 1.9 and 3.7 THz at the site, and 2.5 and 3.5 THz across the saddle)", "PBEsol": "1.6e-6, 6.3e-3, 8.2e1, 1.6e4", "r²SCAN+rVV10": "1.3e-6, 5.4e-3, 7.3e1, 1.4e4", "RPBE": "6.0e-5, 1.2e-1, 6.6e2, 7.8e4", "fastest_over_slowest": "47, 22, 9, 5.5"}, "descending by exchange": {"prefactor": "1.9e12, 1.9e12, 1.9e12, 1.9e12 (assumed to be that for hopping on the terrace, so these rates may be tenfold off or more)", "note": "The barrier is under 3 kT from 25 °C in PBEsol, and from 100 °C in r²SCAN+rVV10, and from 250 °C in RPBE. The motion is then no longer by separate hops, and the rate is only a scale.", "PBEsol": "1.1e11, 2.0e11, 3.7e11, 5.3e11", "r²SCAN+rVV10": "6.5e10, 1.3e11, 2.7e11, 4.2e11", "RPBE": "2.3e10, 5.5e10, 1.5e11, 2.6e11", "fastest_over_slowest": "4.9, 3.6, 2.5, 2"}}, "sites_and_saddles_in_PBEsol": {"terrace site": {"nearest_neighbours_A": "1 Zr at 2.93, 2 Zr at 2.94", "distance_beyond_the_edge's_row_A": -4.49, "height_over_the_edge's_row_A": 2.38, "most_displaced_atom_of_the_slab": "Zr, by 0.12 Å", "adatom's_Hirshfeld_moment_muB": 0.0, "change_in_the_work_function_eV": 0.09, "atoms_around_the_adatom_A": "Sn 0.00 0.00 0.00; Zr 1.54 -0.48 -2.45; Zr -1.57 -0.47 -2.44; Zr -0.01 2.28 -1.85; Zr 3.18 2.23 -1.73; Zr -3.21 2.23 -1.73"}, "saddle on the terrace": {"nearest_neighbours_A": "1 Zr at 2.87, 2 Zr at 2.98", "distance_beyond_the_edge's_row_A": -3.93, "height_over_the_edge's_row_A": 2.26, "most_displaced_atom_of_the_slab": "Zr, by 0.22 Å", "adatom's_Hirshfeld_moment_muB": 0.0, "change_in_the_work_function_eV": 0.08, "adatom's_rough_share_of_the_motion_along_the_path": 0.65, "atoms_around_the_adatom_A": "Sn 0.00 0.00 0.00; Zr 0.00 -1.13 -2.64; Zr 1.61 1.71 -1.84; Zr -1.61 1.71 -1.84; Zr -3.09 -1.09 -2.30; Zr 3.09 -1.09 -2.30"}, "site at the brink": {"energy_over_the_terrace_site_eV": 0.08, "nearest_neighbours_A": "1 Zr at 2.90, 2 Zr at 2.95", "distance_beyond_the_edge's_row_A": -1.57, "height_over_the_edge's_row_A": 2.38, "most_displaced_atom_of_the_slab": "Zr, by 0.09 Å", "adatom's_Hirshfeld_moment_muB": 0.0, "change_in_the_work_function_eV": 0.15, "atoms_around_the_adatom_A": "Sn 0.00 0.00 0.00; Zr 0.00 2.15 -1.94; Zr -1.55 -0.50 -2.46; Zr 1.55 -0.50 -2.46; Zr -3.18 2.06 -1.90; Zr 3.19 2.06 -1.90"}, "saddle of the descent by a hop": {"energy_over_the_terrace_site_eV": 1.142, "nearest_neighbours_A": "2 Zr at 2.83", "distance_beyond_the_edge's_row_A": 1.07, "height_over_the_edge's_row_A": 1.9, "most_displaced_atom_of_the_slab": "Zr, by 0.13 Å", "adatom's_Hirshfeld_moment_muB": 0.0, "change_in_the_work_function_eV": 0.25, "adatom's_rough_share_of_the_motion_along_the_path": 0.87, "atoms_around_the_adatom_A": "Sn 0.00 0.00 0.00; Zr 1.66 -0.66 -2.19; Zr -1.68 -0.65 -2.18; Zr -0.01 -3.31 -2.53; Zr -0.01 0.67 -4.30; Zr 1.59 3.25 -3.50; Zr -1.61 3.25 -3.50"}, "saddle of the descent by exchange": {"energy_over_the_terrace_site_eV": 0.152, "nearest_neighbours_A": "1 Zr at 2.82, 1 Zr at 2.95, 1 Zr at 2.97", "distance_beyond_the_edge's_row_A": -1.22, "height_over_the_edge's_row_A": 2.14, "most_displaced_atom_of_the_slab": "Zr, by 0.53 Å", "adatom's_Hirshfeld_moment_muB": 0.0, "change_in_the_work_function_eV": 0.14, "adatom's_rough_share_of_the_motion_along_the_path": 0.16, "atoms_around_the_adatom_A": "Sn 0.00 0.00 0.00; Zr -0.07 2.20 -1.77; Zr 1.51 -1.01 -2.32; Zr -1.61 -0.98 -2.29; Zr 2.95 1.60 -1.76; Zr -3.10 1.61 -1.76"}, "site at the step's foot": {"energy_over_the_terrace_site_eV": -0.721, "nearest_neighbours_A": "1 Zr at 2.90, 1 Zr at 2.91, 1 Zr at 3.01, 1 Zr at 3.12, 1 Zr at 3.18", "distance_beyond_the_edge's_row_A": 2.46, "height_over_the_edge's_row_A": -0.07, "most_displaced_atom_of_the_slab": "Zr, by 0.31 Å", "adatom's_Hirshfeld_moment_muB": 0.0, "change_in_the_work_function_eV": 0.1, "atoms_around_the_adatom_A": "Sn 0.00 0.00 0.00; Zr -1.11 -2.65 -0.39; Zr -1.07 1.74 -2.07; Zr 0.59 -1.24 -2.68; Zr 2.07 1.42 -1.86; Zr 2.07 -2.37 -0.48; Zr -2.56 -1.10 -2.43"}, "saddle along the step's foot": {"energy_over_the_terrace_site_eV": -0.513, "nearest_neighbours_A": "1 Zr at 2.82, 1 Zr at 2.87, 2 Zr at 3.18", "distance_beyond_the_edge's_row_A": 2.57, "height_over_the_edge's_row_A": -0.12, "most_displaced_atom_of_the_slab": "Zr, by 0.50 Å", "adatom's_Hirshfeld_moment_muB": 0.0, "change_in_the_work_function_eV": 0.07, "adatom's_rough_share_of_the_motion_along_the_path": 0.83, "atoms_around_the_adatom_A": "Sn 0.00 0.00 0.00; Zr 0.00 1.73 -2.22; Zr 0.00 -2.85 -0.35; Zr 1.55 -1.30 -2.46; Zr -1.55 -1.31 -2.46; Zr -3.09 1.32 -1.79; Zr 3.10 1.32 -1.79; Zr 3.23 -2.57 -0.43; Zr -3.23 -2.57 -0.43"}, "rearranged structure": {"energy_over_the_terrace_site_eV": -1.038, "nearest_neighbours_A": "1 Zr at 2.87, 2 Zr at 3.03, 2 Zr at 3.10, 1 Zr at 3.21, 2 Zr at 3.27", "distance_beyond_the_edge's_row_A": -0.23, "height_over_the_edge's_row_A": 0.38, "most_displaced_atom_of_the_slab": "Zr, by 2.58 Å, with its neighbours 1 Zr at 2.65, 1 Sn at 2.87, 2 Zr at 3.08 Å", "adatom's_Hirshfeld_moment_muB": 0.0, "change_in_the_work_function_eV": -0.06, "atoms_around_the_adatom_A": "Sn 0.00 0.00 0.00; Zr 0.00 2.87 -0.04; Zr 1.64 -2.41 -0.84; Zr -1.64 -2.41 -0.84; Zr -3.07 0.31 -0.31; Zr 3.07 0.31 -0.31; Zr 0.00 -1.19 -2.99; Zr 1.55 1.61 -2.38; Zr -1.55 1.61 -2.38"}}, "clean_surface": {"work_function_eV": {"PBEsol": 3.9, "r²SCAN+rVV10": 3.82, "RPBE": 3.65}, "largest_Hirshfeld_moment_of_an_atom_muB": {"PBEsol": 0.0, "r²SCAN+rVV10": 0.97, "RPBE": 0.48}}, "free_atom": {"moment_muB": {"PBEsol": 2.0, "r²SCAN+rVV10": 2.0, "RPBE": 2.0}, "has_fractional_occupations_in": ["PBEsol"]}, "notes_on_the_results": {"doubts": ["The search met a structure in which the atom has gone beneath the surface, or displaced or reacted with its atoms, and which is 0.32 eV lower in PBEsol. So any barriers are those of a metastable adatom. In PBEsol that structure is the exchange's end.", "For the terrace site, saddle on the terrace, site at the brink, saddle of the descent by a hop, saddle of the descent by exchange, site at the step's foot, saddle along the step's foot and clean slab, the program warned in RPBE that it couldn't confirm the electronic state as the lowest.", "The clean slab is magnetic in r²SCAN+rVV10 (up to 0.97 μB on an atom) and RPBE (up to 0.48 μB on an atom), but not in PBEsol. That magnetism may be an error of the functional, which its values then carry."]}, "run_times": ["r²SCAN+rVV10 relaxation of a bulk metal in the DFT code (2 atoms): 15 s on 8 vCPUs (AMD EPYC).", "r²SCAN+rVV10 relaxation of a clean slab (108 atoms): 308 s on one H100.", "PBEsol relaxation of a bulk metal in the DFT code (2 atoms): 10 s on 8 vCPUs (AMD EPYC).", "PBEsol relaxation of a clean slab, 2 runs (108 atoms): 24 to 37 s each on one H100.", "search for sites and paths on the learned potential PET-MAD-S v1.6.0 (109 atoms): 1,596 s on 8 vCPUs (AMD EPYC).", "PBEsol single points that steer the search in the DFT code, 9 runs (109 atoms): 10 to 30 s each on one H100.", "search for sites and paths on the learned potential PET-OMAD-S v1.0.0, corrected to the DFT points so far (109 atoms): 364 s on 16 vCPUs (Intel Xeon).", "search for sites and paths on the learned potential PET-OMAD-S v1.0.0, corrected to the DFT points so far, 3 runs (109 atoms): 170 to 455 s each on 8 vCPUs (Intel Xeon).", "PBEsol points that settle a minimum, and its search for lower states, in the DFT code, 5 runs (109 atoms): 42 to 56 s each on one H100.", "PBEsol points that settle a saddle, and its search for lower states, in the DFT code, 4 runs (109 atoms): 44 to 54 s each on one H100.", "PBEsol single point of a clean slab, with the search for lower states, in the DFT code (108 atoms): 32 s on one H100.", "PBEsol states of a free atom in the DFT code (1 atoms): 70 s on 8 vCPUs (AMD EPYC).", "PBEsol single points for the adatom's vibrations in the DFT code, 6 runs (109 atoms): 24 to 36 s each on one H100.", "r²SCAN+rVV10 single point of a clean slab, with the search for lower states, in the DFT code (108 atoms): 64 s on one H100.", "r²SCAN+rVV10 states of a free atom in the DFT code (1 atoms): 148 s on 8 vCPUs (AMD EPYC).", "r²SCAN+rVV10 points that settle a minimum, and its search for lower states, in the DFT code, 3 runs (109 atoms): 94 to 148 s each on one H100.", "r²SCAN+rVV10 points that settle a saddle, and its search for lower states, in the DFT code, 4 runs (109 atoms): 127 to 154 s each on one H100.", "RPBE relaxation of a bulk metal in the DFT code (2 atoms): 9 s on 8 vCPUs (AMD EPYC).", "RPBE relaxation of a clean slab, 2 runs (108 atoms): 90 to 130 s each on one H100.", "RPBE single point of a clean slab, with the search for lower states, in the DFT code (108 atoms): 110 s on one H100.", "RPBE states of a free atom in the DFT code (1 atoms): 39 s on 8 vCPUs (AMD EPYC).", "RPBE points that settle a minimum, and its search for lower states, in the DFT code, 3 runs (109 atoms): 97 to 109 s each on one H100.", "RPBE points that settle a saddle, and its search for lower states, in the DFT code, 4 runs (109 atoms): 116 to 192 s each on one H100."]}